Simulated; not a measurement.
{"formula": "ScGa3N4", "space_group": "Cm", "property": "point defect", "of": {"defect": "C on N's site", "site": ["N", "2a", 0.3067, 0, 0.3015]}, "method": {"name": "r²SCAN supercell at one k-point, searched from several starting structures in PBEsol, relaxed in VASP, given its energies by single points in our DFT code, corrected for its size, and set against HSE06's band edges, with VASP's changes of energy in a larger supercell of 144 atoms", "program": "VASP 6.6.1 for the supercells' structures, with our DFT code for their energies, our DFT code for the band edges and the permittivity, and pydefect 0.10.1 for the correction", "known_error": "Twenty-four acceptors' levels were 0.26 eV from measured ones on average, and mostly too deep; formation energies were 0.5 eV off for Schottky and Frenkel pairs, nearly all in halides, and a like calculation of neutral oxygen vacancies was 0.8 eV off; those tests had no larger supercell, with which 21 acceptors' error fell from 0.22 to 0.16 eV. All those tests but the oxygen vacancies' had VASP's energies for the supercells, and not our DFT code's. The cells weren't relaxed again in our DFT code, which would usually change the energies only slightly. A capture's relaxation and emission peak are more sensitive to that."}, "notes": ["Only the nearest neighbours are listed, so longer bonds may be left out. An element's sites are numbered in the order in which the structure lists them. HSE06 often makes so wide a gap too narrow, by a few tenths of an eV or, in the widest, by over 2 eV, so levels may lie further from one edge or both than is given, and one just inside the true gap may be missed. The edges' error also passes into the formation energies of charged states, and of those with a shallow or localised carrier.", "The remaining notes are on the crystal's structure and ground state.", "The gap in r²SCAN is typically 20 to 30% too narrow, by our tests."], "caution": "Some of these results are doubtful; see the notes after them.", "structure": {"cell": {"a": 11.922, "b": 3.263, "c": 5.664, "beta": 118.33}, "sites": [["Sc", "2a", 0, 0, 0], ["Ga", "2a", 0.2433, 0, 0.9038], ["Ga", "2a", 0.4974, 0, 0.4916], ["Ga", "2a", 0.7493, 0, 0.4161], ["N", "2a", 0.057, 0, 0.7067], ["N", "2a", 0.3067, 0, 0.3015], ["N", "2a", 0.5645, 0, 0.242], ["N", "2a", 0.8014, 0, 0.8011]], "relaxed_in": "r²SCAN", "starting_structure": "an ordered model of a disordered alloy, made by putting other elements into a structure from the Materials Project or the Crystallography Open Database and relaxing it with the learned potential PET-OMat"}, "values": {"host_band_gap_eV": 3.39, "stable_charges": [3, 0, -1], "transition_levels": [{"charges": "+3/0", "above_valence_band_eV": 0.89, "below_conduction_band_eV": 2.5}, {"charges": "0/-1", "above_valence_band_eV": 1.16, "below_conduction_band_eV": 2.22}], "formation_energy_with_fermi_level_at_valence_band_top_eV": {"+3": -0.41, "+2": 0.95, "+1": 1.58, "0": 2.27, "-1": 3.43}, "formation_energy_with_fermi_level_in_mid_gap_eV": 1.74, "growth_for_these_energies": {"favours_the_defect": "most", "chemical_potentials_from_elements_at_0_K_eV": {"C": 0.0, "N": -1.31}, "in_equilibrium_with": ["the phases into which the crystal would decompose, in its place", "elemental C", "elemental Ga", "solid ScN from the Materials Project"]}, "unpaired_electrons": {"+3": 0, "0": 1, "-1": 0}, "capture_of_a_carrier": {"charge_before": 0, "captures": "electron", "zero_phonon_line_eV": 2.22, "relaxation_energy_eV": null, "mean_phonon_energy_meV": null, "huang_rhys_factor": null, "classical_barrier_to_nonradiative_capture_eV": null, "emission_peak_if_radiative_eV": null, "emission_width_at_300_K_eV": null}}, "ground_state": {"method": "r²SCAN", "program": "our DFT code", "energy_above_hull_meV_per_atom": 135, "magnetic_order": "none"}, "notes_on_the_results": {"notes": ["Charges from +3 to −1 were calculated, in a supercell of 72 atoms whose images lie 9.8 Å apart. There, at one mean-value k-point, away from Γ, VASP relaxed 100 defect structures with PBEsol, and then, with r²SCAN, the best at each charge that the defect held. A relaxation stops, often at its first step in the second functional, once it is predicted to gain under 4 meV more in the first or 8 meV in the second, and that gain is counted. One that runs out of steps may have up to 50 meV left. The size correction (after Kumagai and Oba) uses a static permittivity of 10.5 to 11.8 by axis. Each of three sites of N had its own search through the charges. The numbers here are for the site N2, on which the defect costs least in r²SCAN, to within 0.05 eV, at a charge of 0. Of the four sites that N has, only three were calculated.", "Aligned by the mean electrostatic potential, HSE06's valence-band top lies 0.54 eV below r²SCAN's, and its conduction-band bottom 0.28 eV above r²SCAN's, whose gap is 2.57 eV with the supercell's settings. Unless it is said below, a deep level stays put while those edges move, so its depth changes by that edge's shift.", "The formation energies and levels are from single points in our DFT code with r²SCAN, at the same k-point, on the structures that VASP relaxed: the perfect cell's and the defect's at charges of +3, +2, +1, 0 and −1, and also as the trapped hole distorts it. The elements' energies are our DFT code's too, as the chemical potentials are. The structures, the spins, the orbitals that decide which states count, the changes in the larger supercell and the relaxation that follows a capture are VASP's. So are r²SCAN's own gap and band edges above. Any other structure's energy is VASP's, plus the two codes' difference at the nearest of those charges.", "With r²SCAN, VASP also relaxed the states that are stable or nearly so in a larger supercell, of 144 atoms whose images lie 12.4 Å apart, and corrected them likewise. That changed their energies by −0.54 eV at +3, −0.33 eV at +2, +0.01 eV at +1, 0.00 eV at 0, +0.05 eV at 0 with the hole trapped and 0.00 eV at −1. The results include those changes, while the structures, the relaxation that follows a capture and any other state's energy are the first cell's. Counting from the valence-band top, the first cell alone gave (+3/0) at 0.71 eV; (0/−1) at 1.17 eV. A still larger cell might move (+3/0) by up to as much again, either way.", "The level (+3/0) takes more than one electron at once (negative U), and there the charge +2 lies 0.47 eV higher and +1 lies 0.21 eV higher.", "At a charge of −1, it has 4 Ga at 1.98 Å, where N had 4 Ga at 2.00 Å. At a charge of 0, with one unpaired electron and 37% of the atoms' spin on one C, it has 4 Ga at 2.00 to 2.09 Å, where N had 4 Ga at 2.00 Å. At a charge of +3, it has 1 N at 1.32 Å and 1 Ga at 2.01 Å, where N had 4 Ga at 2.00 Å, and lies 0.7 Å off the site, and one N atom has moved 1.4 Å towards the defect's site.", "These energies put the crystal 135 meV per atom above its competing phases of other formulas, so it is taken as level with them, which narrows the chemical potentials' range or fixes them.", "At a charge of 0 the defect can capture an electron from the conduction-band bottom, which frees 2.22 eV. The energy that the atoms then give to phonons is too sensitive to the small forces that were left on the initial structure, so it isn't given, and nor is what follows from it. Any error in HSE06's gap passes into these energies.", "The levels on the other sites are only for information, and are from r²SCAN's energies in the first supercell, counted from HSE06's valence-band top. On N1 it costs 0.54 eV more in mid-gap, and has (+3/0) at 0.72 eV; (0/−1) at 1.89 eV. On N3 it costs 1.11 eV more in mid-gap, and has (+3/0) at 1.10 eV; (0/−1) at 1.94 eV.", "N₂ is taken as no richer than at 1000 K and 1 bar, and all else is at 0 K. With the Fermi level less than 0.14 eV above the valence-band top its energy is below zero, so it would form until it had pushed the Fermi level back. No growth is in equilibrium with so unstable a crystal. Its own atoms' chemical potentials are on average 0.14 eV higher than those that are used, and one element's may be several times that, which would shift the formation energies, but not the levels."]}, "run_times": {"this_property": ["Our DFT code, r²SCAN single point, 8 runs: from 5 s (8 atoms, 96 k-points) to 56 s (72 atoms, 1 k-point, spin-polarised) on 4 vCPUs (Intel Xeon), summing to 4.7 min.", "Our DFT code, HSE06 single point with band energies (8 atoms, 108 k-points, bands at 4 k-points): 42 s on 16 vCPUs (AMD EPYC).", "Our DFT code, r²SCAN single point with band energies, 2 runs (8 atoms, 225 k-points): 8 s (bands at 4 k-points) and 9 s (bands at 19 k-points) on 4 vCPUs.", "Our DFT code, r²SCAN DFPT Γ-point phonons, permittivity and Born charges with their ground state (8 atoms, 160 k-points, further k-points of its own for the field's response): 17 s on 16 vCPUs (AMD EPYC).", "pydefect, finite-size charge corrections, 128 runs: 2 to 4 s each on 4 vCPUs, summing to 5.2 min.", "Its runs, timed or not, include those on the perfect crystal, and any on an element, but not those behind its hull of competing phases."]}}